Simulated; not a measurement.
{"fragment": "N", "formula": "N", "covered_by": "NH*, 12 in the cell, or 8.9 a nm²", "face": "Ru(10-15)", "about": "Part of a network of reactions for the thermal atomic layer deposition of Ru on itself. The slab was cut from the crystal at rev-vdW-DF2's lattice (a = 2.711, c = 4.276 Å), and is 7.2 Å thick, with its lowest 50% of atoms held. It has narrow (0001) terraces, between steps of both close-packed sorts. In rev-vdW-DF2's tests of this slab with Cl, CO and an adatom, a finer k-mesh than the energies' moved an energy of adsorption by up to 0.01 eV (0.6%), a wider cell (where the site was the same) by 0.01 eV (0.6%), and more held layers by 0.13 eV (7.0%), where the percentages are of those energies' mean size.", "method": "Plane-wave PAW DFT in our DFT code. rev-vdW-DF2 made the structures and vibrations, from starts that learned potentials proposed, and r²SCAN+rVV10, optB88-vdW and RPBE are single points on those structures. optB88-vdW is close kin to rev-vdW-DF2, so their agreement shows little. RPBE has no dispersion, so it binds large fragments too weakly, to the slab and to each other. A star marks what is adsorbed. Energies are electronic, with no zero-point energy unless they say so. PET-MAD ran with D3 dispersion. The slab is Ru80, with its lowest 40 atoms held, in a cell of 1.35 nm² by 22.5 Å, with a dipole correction. Its k-mesh is 2×2 shifted for structures and 3×3 for energies, which are extrapolated from a Gaussian smearing of 0.2 eV. Each energy had a search for lower electronic states. rev-vdW-DF2's also tested for a magnet, and the other methods have spin only where it found one. In a bond or a structure the slab's atoms are marked (s) and the layer's (l), and z is from the slab's highest atom under the layer alone. Atoms count as bonded within 1.22 times the sum of their covalent radii plus 0.1 Å, and hollows of different stacking aren't told apart. Wavenumbers are with the slab held still, so by the reduced mass the stretch of a bond to one of its atoms is too low, by up to about half where that atom is much the lighter. The layer is held still too, so the stretch of a heavy atom's bond to one of its light atoms can be several times too low. The layer's copies are spectators, and whatever the equation names is added to them. Every structure has that same count, which stay whole on the slab but are arranged anew, and its energy is taken against the layer alone, as its own search arranged it, which needn't be the lowest way. What is added can squeeze the spectators into the rest of a small cell, which can cost more than on a wide face at this coverage. Only a metal atom that is added, bare or in a complex, may bond to spectators, and not if one of its ligands is their like. Any other bond to one counts as another species, and so as another step. Whether such a layer would form, or last at a process's temperature, isn't tested here.", "the_layer_alone_in_rev-vdW-DF2": {"copies_by_their_bonds": {"N to 3 Ru": 8, "N to 4 Ru": 2, "N to 2 Ru": 2}}, "known_errors": ["Against 9 binding energies of H, O and small molecules on Ru, Rh and Ir, derived from measurements, the mean absolute error was 0.33 eV (29% of the mean size) in rev-vdW-DF2, 0.49 (43%) in r²SCAN+rVV10, 0.33 (29%) in optB88-vdW and 0.29 (25%) in RPBE. In rev-vdW-DF2, all of them were too strong. RPBE's error is mostly that of NH₃ and two alkanes, which it binds too weakly or not at all. In rev-vdW-DF2, 7 differences between them of over 0.2 eV (0.61 on average) were 25% off, and 100% had the right sign. So rev-vdW-DF2 missed our pass mark (0.2 eV and 25%, with differences under 50% off and 85% right in sign). Trends between faces are barely tested. No measured case had a halogen, a precursor or a large ligand, or was on Mo or a compound.", "That check is of clean faces. Among spectators only two values were checked, water's binding among O on Ru and CO's barrier to burning among O on Rh (with 0.44 of a layer, against the measured 0.5), and the mean absolute error was 0.18 eV (20% of the mean size) in rev-vdW-DF2, 0.33 (37%) in r²SCAN+rVV10, 0.18 (21%) in optB88-vdW and 0.27 (30%) in RPBE. These are too few for a pass.", "A lower arrangement may exist. A fragment that is no step's reactant has seldom had such a start.", "Of 161 random states and tops on covered faces, a search twice as long from another seed found one lower by over 0.1 eV for 29 (18%), by 1.12 eV at most, and only a higher one for 25. It found one for 1 of the 2 that had none.", "In 14 random cases with no spin in the narrower cells, VASP's r²SCAN+rVV10 gave the saddles' heights over their two ends within 0.008 eV of this program's on average (1.0% of their mean size), and 0.04 eV at worst."], "search": "The learned potential PET-MAD relaxed 64 starts, and then 32 changes to the lowest. Some were set aside, as it bonded to a spectator (4 starts); a spectator broke up (4 starts). Another learned potential relaxed the lowest again. DFT relaxed 5 of the proposed structures.", "reaction": "NH3(g) → N* + 1.5 H2(g)", "its_energy_eV": {"covered": {"rev-vdW-DF2": 0.69, "r²SCAN+rVV10": 0.75, "optB88-vdW": 0.78, "RPBE": 1.6, "range": "0.91 eV, 95% of their mean size (0.09 eV without RPBE)", "signs": "agree"}, "clean": {"rev-vdW-DF2": -0.3, "r²SCAN+rVV10": -0.29, "optB88-vdW": -0.32, "RPBE": 0.08}}, "rise_from_the_clean_face_eV": {"rev-vdW-DF2": 0.99, "r²SCAN+rVV10": 1.04, "optB88-vdW": 1.1, "RPBE": 1.52, "range": "0.53 eV, 46% of their mean size (0.11 eV without RPBE)", "signs": "agree"}, "in_rev-vdW-DF2": {"bonded": "N to 3 Ru", "bonded_on_the_clean_face": "N to 3 Ru", "bonds_to_the_slab_Å": {"N1–Ru(s)": [1.93, 1.94, 1.94]}, "bader_charge_e": -0.87, "work_function_eV": {"the_layer_alone": 3.42, "with_it": 3.48}, "wavenumbers_cm-1": "425 545 550", "to_the_nearest_spectators_Å": ["N1–N(l) 2.70", "N1–N(l) 2.72", "N1–H(l) 2.99"], "structure_Å": "N1 0.00 0.00 0.63; Ru(s) 1.03 0.12 -0.99; Ru(s) -1.23 1.27 -0.15; Ru(s) -0.96 -1.49 -0.16; N(l) 0.36 -2.67 0.77; N(l) -0.21 2.71 0.78; H(l) 2.77 -1.06 1.05"}, "run_times": ["a search for a fragment's layers with the learned potential PET-MAD (128 atoms): 2,091 s on 16 vCPUs (AMD EPYC).", "anneals by molecular dynamics, and relaxations with a learned potential, and not DFT (104 atoms): 143 s on one shared H100.", "relaxations with a learned potential, and not DFT, 2 runs (104 to 105 atoms): 1 s each on one shared H100.", "rev-vdW-DF2 relaxation of a slab in our DFT code, 10 runs (104 to 105 atoms): 102 to 370 s each on 16 vCPUs (AMD EPYC, Intel Xeon).", "rev-vdW-DF2 single point on a slab in our DFT code, with a search for lower electronic states, 3 runs (104 to 105 atoms): 117 to 547 s each on 16 vCPUs (AMD EPYC, Intel Xeon).", "a search for a fragment's poses with the learned potential PET-MAD (81 atoms): 33 s on 16 vCPUs (AMD EPYC).", "a search for a fragment's poses among spectators with the learned potential PET-MAD (105 atoms): 240 s on 16 vCPUs (Intel Xeon).", "r²SCAN+rVV10 single point on a slab in our DFT code, with a search for lower electronic states, 2 runs (104 to 105 atoms): 251 to 259 s each on 16 vCPUs (AMD EPYC).", "optB88-vdW single point on a slab in our DFT code, with a search for lower electronic states, 2 runs (104 to 105 atoms): 65 to 75 s each on 16 vCPUs (AMD EPYC).", "RPBE single point on a slab in our DFT code, with a search for lower electronic states, 2 runs (104 to 105 atoms): 55 to 80 s each on 16 vCPUs (AMD EPYC, Intel Xeon).", "rev-vdW-DF2 force constants of an adsorbate by finite differences in our DFT code (105 atoms): 181 s on 16 vCPUs (AMD EPYC)."]}